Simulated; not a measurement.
{"property": "adsorption energy", "adsorbate": "MoOCl4", "adsorbate_name": "tetrachlorooxomolybdenum", "adsorbate_formula": "Cl4MoO", "surface": "TiN(111), with a full layer of O in the places of the next N", "series": ["Adsorption of compounds of Mo on TiN(111), with a full layer of O in the places of the next N, changing the ligands", "Adsorption of MoOCl4 on TiN(111), changing how the surface is ended"], "definition": "The energy of the slab with one adsorbate, less those of the relaxed clean slab and the free adsorbate, so that a negative one means binding. It has no zero-point, thermal or spin–orbit term.", "method": "Plane-wave PAW DFT, with a dipole correction and Gaussian smearing of 0.2 eV, extrapolated to none. r²SCAN+rVV10 relaxed the slabs at a cutoff of 570 eV with a shifted 2×2 mesh, and their energies are single points with a shifted 3×3 mesh. rev-vdW-DF2 and vdW-DF2 each relaxed the lowest structure and its references again, with no search of its own (so a looser form may be lower in it) and with the slab scaled to its own lattice, at 510 eV (570 for vdW-DF2). The free adsorbate is in a box, at Γ with 0.01 eV of smearing. The DFT code's cutoffs are the middle of a smooth edge, and its single points have its search for lower electronic states. Its runs with the adsorbate are spin-polarised, with a free moment.", "slab": "The slab was cut from the bulk crystal, with 7 atomic layers, of which 4 are Ti. The lowest 3 are held at the bulk's places. A held layer of O covers its back. Its cell has 48 Ti, 36 N and 24 O, and one adsorbate on one side, which is 1.08 per nm².", "search": "The learned potential PET-MAD with D3 and another learned potential proposed poses from 208 starts and 48 further moves. DFT took a few steps in 10 trials, and went on to relax 4. The search was for the whole molecule, and didn't look for its reactions, whose products may lie much lower. Starts were put in contact, so a barrier may lie between the gas and a structure here.", "known_errors": "This sort of face wasn't checked against measurements. On others r²SCAN+rVV10 mostly bound small adsorbates too strongly, with mean errors of 23% for atoms, radicals and CO on bare metals, 31% for other molecules there and 41% on bare conducting compounds. Against the RPA on its own structures, on Cu, Ru, Mo and TiN, r²SCAN+rVV10 bound molecules more strongly by 0.42 eV on average (44%, in 38 cases), and atoms and radicals by 0.45 eV (12%, in 17). rev-vdW-DF2 did so by 21% and 13%. In 70 random cases, two searches that were at least as thorough as this one differed by over 0.05 eV in five (by up to 1.2 eV, or about 50%), and in a sixth only one of them found a minimum with the molecule whole. So a lower structure is missed in a few per cent or more. In 25 cases, 1.3 to 2 times the area moved the energy by 0.02 eV on average (1%), and 0.19 at most. On ten metallic faces two more held layers moved CO's and O's energies by 0.06 eV on average (2%), and by 0.13 at most.", "notes": ["The full, ordered layer is an idealised ending."], "adsorption_energy_eV": {"r²SCAN+rVV10": -1.95, "rev-vdW-DF2": -1.42, "vdW-DF2": -2.24}, "in_r²SCAN+rVV10": {"geometry": {"about": "A bond here is a distance within 0.4 Å of the sum of two covalent radii, or 0.3 Å with H.", "binding": "2 of its Cl are each bonded to 1 Ti of the surface. Within the slab 3 Ti–N bonds opened.", "bonds_to_the_surface": {"adsorbate Cl (which had bonds to 1 Mo) to surface Ti (which had 3 N and 3 O among its neighbours)": {"ang": [2.46, 2.47], "bond_index_ICOBI": [0.47, 0.47]}}, "height_of_its_lowest_Cl_over_the_outermost_O_ang": 2.7, "its_most_changed_bonds_free_and_adsorbed_ang": {"Mo–Cl": [[2.289, 2.453], [2.289, 2.453], [2.289, 2.286], [2.289, 2.286]], "Mo–O": [[1.651, 1.645]]}, "largest_move_in_the_slab_but_for_H_ang": {"Ti": 1.77}, "shortest_distance_to_its_periodic_images_ang": 6.13}, "parts_of_the_energy_eV": {"straining_the_slab": 1.84, "straining_the_adsorbate": 0.39, "between_its_periodic_images_without_the_slab": -0.01, "joining_the_two_in_those_shapes": -4.17}, "rVV10's_term_within_the_whole_eV": -0.36, "bader_charges_e": {"net_on_the_adsorbate's_atoms": -0.62, "at_its_closest_bonds_before_and_after": {"adsorbate Cl (which had bonds to 1 Mo)": [-0.44, -0.57], "surface Ti (which had 3 N and 3 O among its neighbours)": [2.09, 2.21]}}, "dipole_of_the_free_adsorbate_debye": 0.21, "work_function_clean_and_covered_eV": [5.64, 5.75], "d_band_centre_of_the_clean_site_from_the_fermi_level_eV": {"Ti": 0.7}, "moments_muB": {"free_adsorbate": 0.0, "clean_slab": 0.0, "slab_with_the_adsorbate": 1.0, "of_which_on_the_adsorbate_by_hirshfeld": 0.98}, "vibrations": {"about": "Harmonic and unscaled. The slab is fixed but for atoms bonded to the adsorbate (unless 6.5 or more times as heavy as their partner), so some modes are partly the slab's. The zero-point change is with all of it fixed. The adsorbed list has only modes with over 12% of their kinetic energy on the adsorbate. Modes against the surface are rough, and those under 100 cm⁻¹ aren't listed.", "free_per_cm": [1054, 408, 406, 394, 307, 260, 259, 224, 175, 158, 157], "adsorbed_per_cm": [1065, 405, 401, 359, 354, 316, 264, 243, 230, 221, 191, 161, 154, 139, 102], "change_of_zero_point_energy_on_adsorption_eV": 0.02}, "other_relaxed_structures": [{"binding": "2 of its Cl are each bonded to 1 Ti of the surface; its O is bonded to 1 Ti of the surface. Within the slab 3 Ti–N bonds opened.", "closest_bonds": ["adsorbate Cl (which had bonds to 1 Mo) to surface Ti (which had 3 N and 3 O among its neighbours), 2.47 Å", "adsorbate Cl (which had bonds to 1 Mo) to surface Ti (which had 3 N and 3 O among its neighbours), 2.47 Å"], "spin": "Unlike the main structure, this one was calculated without spin, and wasn't tested for a magnetic state."}, {"binding": "2 of its Cl are each bonded to 1 Ti of the surface. Within the slab 3 Ti–N bonds opened.", "closest_bonds": ["adsorbate Cl (which had bonds to 1 Mo) to surface Ti (which had 3 N and 3 O among its neighbours), 2.45 Å", "adsorbate Cl (which had bonds to 1 Mo) to surface Ti (which had 3 N and 3 O among its neighbours), 2.45 Å"], "spin": "Unlike the main structure, this one was calculated without spin, and wasn't tested for a magnetic state."}, {"binding": "1 of its Cl is bonded to 1 Ti of the surface; its O is bonded to 1 Ti of the surface. Within the slab 3 Ti–N bonds opened.", "closest_bonds": ["adsorbate Cl (which had bonds to 1 Mo) to surface Ti (which had 3 N and 3 O among its neighbours), 2.37 Å", "adsorbate O (which had bonds to 1 Mo) to surface Ti (which had 3 N and 3 O among its neighbours), 2.07 Å"], "spin": "Unlike the main structure, this one was calculated without spin, and wasn't tested for a magnetic state."}], "structure": {"about": "In Å, from the slab's nearest atom, with z along the outward normal.", "cell_ang": [[10.347, 0.0, 0.0], [-5.174, 8.961, 0.0], [0.0, 0.0, 30.0]], "adsorbate": ["Mo -1.06 1.81 2.84", "O -0.92 1.57 4.46", "Cl 1.10 1.17 1.88", "Cl -0.45 3.97 2.41", "Cl -1.55 -0.40 1.88", "Cl -3.26 2.30 2.42"], "nearest_atoms_of_the_slab": ["Ti 0.00 0.00 0.00", "O -0.80 -1.50 -0.75", "O 1.70 -0.06 -0.75", "O -0.83 1.44 -0.71", "O 1.75 2.95 -0.85", "O -3.43 -0.04 -0.84", "O -0.84 4.45 -0.86", "O -3.43 2.96 -0.86", "Ti -2.51 -1.49 -1.85", "Ti 2.55 1.44 -1.85", "N -1.76 -0.04 -3.06", "N 0.92 -1.59 -3.07", "N 0.91 1.50 -3.06"]}}, "as_the_other_functionals_relaxed_it": {"rev-vdW-DF2": {"lattice_longer_by_percent": 0.1, "bond_from_its_Cl_to_Ti_ang": 2.47}, "vdW-DF2": {"lattice_longer_by_percent": 2.5, "bond_from_its_Cl_to_Ti_ang": 2.53}}, "orbital_levels_from_the_vacuum_eV": {"about": "An empty level within 1.2 eV of the vacuum is left out.", "r²SCAN+rVV10": {"free_adsorbate": {"highest_filled": -7.88, "lowest_empty": -6.22}}}, "runs_below": "They are those on the slab with its adsorbate, and any that ran out of memory. The references' had like inputs, and are left out with their warnings. The first steps were stopped after six on purpose, which the DFT code can call a failure.", "run_times": ["relaxations with a learned potential, and not DFT (114 atoms): 30 s on one shared H100.", "search for poses with the learned potential PET-MAD-S 1.6.0 and D3 (114 atoms): 1,007 s on 16 vCPUs (AMD EPYC).", "r²SCAN+rVV10 first steps from several poses in the DFT code, 3 runs (114 atoms): 1,167 to 1,646 s each on 8 vCPUs (Intel Xeon).", "r²SCAN+rVV10 relaxation, 4 runs (114 atoms): 210 to 721 s each on 8 vCPUs (AMD EPYC, Intel Xeon).", "r²SCAN+rVV10 forces at displaced structures, for vibrations, in the DFT code (114 atoms): 2,839 s on 8 vCPUs (AMD EPYC).", "r²SCAN+rVV10 single point, 2 runs (114 atoms): 772 to 1,003 s each on 16 vCPUs (AMD EPYC).", "r²SCAN+rVV10 single point, 3 runs (114 atoms): 773 to 1,081 s each on 8 vCPUs (Intel Xeon).", "run in the DFT code that needed more memory, 3 runs: 558 to 1,829 s each on 8 vCPUs (AMD EPYC, Intel Xeon).", "rev-vdW-DF2 relaxation (114 atoms): 1,006 s on 8 vCPUs (Intel Xeon).", "rev-vdW-DF2 single point (114 atoms): 265 s on 16 vCPUs (AMD EPYC).", "vdW-DF2 relaxation (114 atoms): 1,045 s on 16 vCPUs (Intel Xeon).", "vdW-DF2 single point (114 atoms): 961 s on 16 vCPUs (Intel Xeon).", "r²SCAN+rVV10 forces at displaced structures, for vibrations, in the DFT code (114 atoms): 7,616 s on 16 vCPUs (Intel Xeon)."]}